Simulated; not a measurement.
{"formula": "Ca5Ge2Sb2", "space_group": "Cmce", "property": "magnetic ground state among collinear orders", "method": {"name": "r²SCAN+rVV10", "program": "dft", "known_error": "On metals with no moment on V to Ni or in an f shell in our tests, it told rightly whether a magnet has a net moment or is an antiferromagnet in 4 of 7, gave moments to 7 of 18 that have no magnetic order, and made weak magnets' moments several times too large. Its competing phases and elements may have used any of our builds. Put on one zero, their energies agreed within 0.13 meV per atom in nine of ten, but about one magnetic run in fifty ended in another state."}, "notes": ["The moments are spins alone, and a site's is that within a sphere whose radius is about 0.4 of its atom's shortest bond.", "A label such as Ca1 counts that element's sites, in the structure's order.", "The values leave out spin–orbit coupling."], "caution": "Some of these results are doubtful; see the notes after them.", "structure": {"cell": {"a": 15.835, "b": 8.068, "c": 8.044}, "sites": [["Ca", "4a", 0, 0, 0], ["Ca", "16g", 0.1392, 0.1719, 0.3298], ["Ge", "8f", 0, 0.1077, 0.6084], ["Sb", "8d", 0.1993, 0, 0]], "relaxed_in": "r²SCAN+rVV10", "starting_structure": "a calculated one from the Alexandria database"}, "values": {"magnetic_order": "antiferromagnetic", "kind_of_order_is_decided_in_this_method": true, "net_moment_μB_per_formula_unit": 0.0, "site_moments_μB": {"Ca1": [0.07, -0.07], "Ca2": [0.03, -0.03], "Ge": [0.14, -0.14], "Sb": [0.05, -0.05]}, "list_of_orders": [{"order": "the ground state's order", "energy_meV_per_magnetic_atom": -12.0}, {"order": "spins opposed in half of the Ge–Ge pairs at 4.63 Å and all at 6.54 Å", "energy_meV_per_magnetic_atom": -2.3}, {"order": "spins opposed in all of the Ge–Ge pairs at 4.63 Å and none at 6.54 Å", "energy_meV_per_magnetic_atom": -2.0}, {"order": "parallel spins", "energy_meV_per_magnetic_atom": 0}]}, "ground_state": {"method": "r²SCAN+rVV10", "program": "dft", "energy_above_hull_meV_per_atom": 77}, "notes_on_the_results": {"notes": ["By their coarse meshes of k-points, the list's energies can be several meV off.", "Spins are parallel out to 8.07 Å, and opposed in all of the Ge–Ge pairs at 8.24 Å and in all at 8.43 Å. Each spin is spread over several atoms or lies between them. The spin density's absolute value adds up to 1.67 μB per formula unit, and the moments within atomic spheres, without their signs, to 0.58. The state that counts as parallel spins has a net moment of 1.70 μB per formula unit. DFT often gives a metal weak moments that the real one lacks, so this one's may not be real.", "This is the lowest state found from 19 collinear starts. The list's distances and energies, per Ge, are from rougher runs with fewer k-points, on the structure relaxed from parallel spins. With the full k-points, and relaxed only where that promised a gain, this state lies 8.0 meV per Ge below parallel spins. Relaxing this order promised next to no gain, so its structure is the one to which the parallel start relaxed. Most of the moment lies outside the spheres of the atoms that count as magnetic, so these energies aren't couplings between those atoms' spins. The list leaves out the starts that lost their opposed spins, or that were compared only on other k-points, and some higher states. On the structure relaxed from parallel spins, this order lies 8.0 meV per Ge below them with the full k-points, and 8.0 below them with a finer mesh."]}}